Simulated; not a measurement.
{"formula": "MgIn2SnAs4", "space_group": "I-42m", "property": "point defect", "of": {"defect": "V on Sn's site"}, "method": {"name": "HSE06 supercell at one k-point, with the atoms held where r²SCAN+rVV10 left them after a search in PBEsol, and corrected for its size", "program": "VASP 6.6.1, with our DFT code for the band gap and the permittivities, our DFT code for the step to the valence-band top, and pydefect 0.10.1 for the correction", "known_error": "Twelve levels of V to Ni in five semiconductors, none an oxide or halide, lay 0.2 eV too near the valence band on average and up to 0.75. Any check of this hybrid's levels against measurement, here or in the notes, used r²SCAN's step from the supercell's highest filled level to the valence-band top. None was repeated with the hybrid's own step, which is used here. That step is calculated in our DFT code, and is taken to be the same in VASP."}, "notes": ["Charges from +1 to −3 were calculated, in a supercell of 48 atoms whose images lie 11.3 Å apart. There, at one mean-value k-point, away from Γ, VASP relaxed 21 defect structures with PBEsol, and then, with r²SCAN+rVV10, the best at each charge that the defect held. A relaxation stops, often at its first step in the second functional, once it is predicted to gain under 4 meV more in the first or 8 meV in the second, and that gain is counted. One that runs out of steps may have up to 50 meV left. The size correction (after Kumagai and Oba) uses a static permittivity of 13.5 to 13.7 by axis.", "Where V has a partly filled d or f shell, its levels are less sure, since its structures and spins come from semilocal functionals, and a hybrid too can misplace such a shell.", "Only the nearest neighbours are listed, so longer bonds may be left out."], "caution": "The crystal's structure or ground state is in some doubt; see the notes after the results.", "structure": {"cell": {"a": 6.075, "c": 12.02}, "sites": [["Mg", "2a", 0, 0, 0], ["In", "4d", 0, 0.5, 0.25], ["Sn", "2b", 0, 0, 0.5], ["As", "8i", 0.2493, 0.2493, 0.1229]], "relaxed_in": "r²SCAN+rVV10", "starting_structure": "a calculated one, made by putting other elements into a structure from the Materials Project or the Crystallography Open Database and relaxing it with the learned potential PET-OMat"}, "values": {"host_band_gap_eV": 0.92, "stable_charges": [0, -1], "transition_levels": [{"charges": "0/-1", "above_valence_band_eV": 0.26, "below_conduction_band_eV": 0.65}]}, "ground_state": {"method": "r²SCAN+rVV10", "program": "our DFT code", "energy_above_hull_meV_per_atom": 0, "magnetic_order": "none"}, "notes_on_the_results": {"notes": ["VASP then ran HSE06 on five of the defect's structures and on the perfect cell, with the atoms held. Those are the states that were stable in r²SCAN or might become so, with any other spin that lay lowest in PBEsol but that neither of the two could hold, and the hybrid hasn't tested any other charge. The valence-band top is the perfect cell's highest level, moved by HSE06's own step from its k-point to the true top, and the gap of 0.9 eV is HSE06's by our DFT code. These values leave out spin–orbit coupling, which narrows the ground state's gap by 0.10 eV. The step from the perfect cell's highest filled level to the valence-band top is 0.19 eV, by two HSE06 runs in our DFT code on r²SCAN+rVV10's structures: the perfect supercell at its one k-point, and the crystal's own cell on a k-mesh. Having only one k-point shifts that level, usually downwards through the exact exchange, and counting the step from it cancels that error.", "As the Fermi level rises through the gap, the defect's charge goes from 0 to −1. (0/−1) lies 0.26 eV above the valence-band top and 0.65 eV below the conduction-band bottom. No positive state was found to be stable in the gap (though the crossing (+1/0) lies only 0.19 eV inside the valence band).", "Counting from the valence-band top, the study from r²SCAN+rVV10's energies, in the same gap, has (+1/0) at 0.17 eV; (0/−1) at 0.53 eV.", "At a charge of 0, with one unpaired electron and 79% of the atoms' spin on one V, it has 4 As at 2.42 Å, where Sn had 4 As at 2.61 Å. At a charge of −1, with two unpaired electrons and 89% of the atoms' spin on one V, it has 4 As at 2.46 Å, where Sn had 4 As at 2.61 Å.", "In HSE06 some of the charge is in a band at a charge of −3, so that state is left out.", "The remaining notes are on the crystal's structure and ground state.", "At its size, the gap in r²SCAN+rVV10 is typically 20 to 40% too narrow, by our tests, and can be under half the real one."]}, "run_times": {"this_property": ["Our DFT code, r²SCAN single point, 2 runs (8 atoms): 7 s (75 k-points) and 7 s (200 k-points) on 4 vCPUs.", "Our DFT code, r²SCAN single point with band energies, 3 runs (8 atoms): from 8 s (5×5×5 k-mesh, bands at 3 k-points) to 20 s (5×5×5 k-mesh, bands at 70 k-points) on 4 vCPUs, summing to 36 s.", "Our DFT code, HSE06 single point (8 atoms, 75 k-points): 20 s on 16 vCPUs (AMD EPYC).", "Our DFT code, r²SCAN DFPT Γ-point phonons, permittivity and Born charges with their ground state (8 atoms, 200 k-points, further k-points of its own for the field's response): 6 s on one H100 GPU.", "pydefect, finite-size charge corrections, 32 runs: 2 to 3 s each on 4 vCPUs (AMD EPYC), summing to 76 s.", "Our DFT code, HSE06 single point of the perfect supercell for the step to the valence-band top (48 atoms, 1 k-point): 12 s on 16 vCPUs (Intel Xeon).", "Our DFT code, HSE06 single point with band edges for the step to the valence-band top (8 atoms, 100 k-points): 10 s on 16 vCPUs (Intel Xeon).", "Its runs, timed or not, include those on the perfect crystal, and the semilocal search for the defect's structures."]}}